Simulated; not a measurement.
{"formula": "Y2Ni12P7", "space_group": "P-6", "property": "orbital make-up of the electronic states", "method": {"name": "r²SCAN, with Löwdin's projections of the states", "program": "our DFT code", "known_error": "In our tests on 61 crystals, our DFT code and VASP agreed within 0.05 eV on a centre and 1 point on a share nine times in ten, but another choice of orbitals often changes a share by 10 to 60% of itself, and typically moves a centre by 0.1 eV, or by 0.3 for an early metal's d and 0.7 for a metal's p."}, "notes": ["Our DFT code projects the states on free atoms' orbitals, made orthogonal by Löwdin's method, and our own script averages over energy, so counts and shares are approximate.", "A shell's centre is the mean energy of the middle 80% of its filled states, over all its element's atoms, and its marks are the means around their 10% and 90% points. Its count includes its share of the bonds, so a formally empty shell has one too.", "Energies are from the Fermi level, and states are counted down to −12 eV, or −17 for Y 4d and P 3p. A shell may have gaps between its marks, so its centre is a mean and needn't be a level. Weight in a distant band can pull a mark far out, and the centre too.", "Densities of states are of both spins, and are converged to about 5%, except beside narrow peaks and in dips. Those at the Fermi level are averaged over about 0.1 eV, so beside a steep edge they take in its tail.", "The rest of the states lies in shells that aren't named, such as most elements' outer s, or in no orbital, as between the atoms. Most metals' empty p shells aren't projected on, so their neighbours' counts and shares take in part of that weight.", "The d shell of Y is wide enough to take in part of the neighbours' states, so its weight in the filled states and at the Fermi level can be too high."], "values": {"filled_shells": {"Y 4d": {"electrons_per_atom": 2.5, "centre_eV": -3.58, "lower_mark_eV": null, "upper_mark_eV": -0.5}, "Ni 3d": {"electrons_per_atom": 8.8, "centre_eV": -2.46, "lower_mark_eV": -4.6, "upper_mark_eV": -0.9}, "P 3p": {"electrons_per_atom": 3.8, "centre_eV": -5.38, "lower_mark_eV": -7.4, "upper_mark_eV": -2.0}}, "states_at_the_fermi_level_per_eV_per_atom": 0.47, "mean_states_per_eV_per_atom_in_ranges_from_the_fermi_level": {"−1.5 to 0 eV": 0.77, "−0.3 to 0 eV": 0.69, "0 to 0.3 eV": 0.36, "0 to 1.5 eV": 0.4}, "shares_at_the_fermi_level_percent": {"Ni 3d": 66, "P 3p": 20, "Y 4d": 8, "the rest": 6}, "states_at_the_fermi_level_per_eV_per_atom_of_its_element": {"Y 4d": 0.42, "Ni 3d": 0.54, "P 3p": 0.28}}, "structure": {"cell": {"a": 8.977, "c": 3.671}, "sites": [["Y", "1a", 0, 0, 0], ["Y", "1d", "1/3", "2/3", 0.5], ["Ni", "3j", 0.0994, 0.3945, 0], ["Ni", "3j", 0.3929, 0.211, 0], ["Ni", "3k", 0.0475, 0.7635, 0.5], ["Ni", "3k", 0.5468, 0.1203, 0.5], ["P", "1e", "2/3", "1/3", 0], ["P", "3j", 0.0737, 0.6295, 0], ["P", "3k", 0.2633, 0.0384, 0.5]], "relaxed_in": "r²SCAN", "starting_structure": "a calculated one from the Materials Project"}, "ground_state": {"method": "r²SCAN", "program": "our DFT code", "energy_above_hull_meV_per_atom": 0, "magnetic_order": "none"}, "notes_on_the_results": {"notes": ["Part of Y 4d lies far down, among the s bands, which pull its lower mark down to −10.2 eV, so that isn't given as a value.", "Within 1.5 eV of the Fermi level the density of states, per eV and atom and averaged over about 0.1 eV, is highest (1.34) at −0.90 eV. It stays above half of that from −1.23 to −0.68 eV. Within 1.5 eV of the Fermi level it is lowest (0.34) at +0.15 eV."]}, "run_times": {"this_property": ["Our DFT code, r²SCAN single point with density of states (21 atoms, 250 k-points, 1,458-point k-mesh for the density of states): 2.5 min on 16 vCPUs (Intel Xeon)."]}}